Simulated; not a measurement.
{"formula": "C36H34O2", "space_group": "P-1", "property": "relaxed structure and formation energy", "method": {"name": "r²SCAN+rVV10", "program": "dft", "known_error": "On molecular and organic crystals with hydrogen in our tests, none with a Hubbard U, it put 14 formation energies 0.1 eV per atom below their measured enthalpies, and made volumes 5% too small, on average. Its competing phases and elements may have used any of our builds. Put on one zero, their energies agreed within 0.13 meV per atom in nine of ten, but about one magnetic run in fifty ended in another state."}, "notes": ["The hull is built from a list of measured and predicted phases of these elements, in the same method. Most of those were relaxed by a learned potential and then loosely by DFT, which in a few left the potential's cell as it was.", "The formation energy leaves out zero-point energy, which matters with so much hydrogen.", "The cohesive energy is relative to free atoms, and not to free molecules.", "An organic compound can lie far above the hull and still keep, since its bonds change only over high barriers.", "The groups are judged by their atoms' distances, and leave out bonds to metals.", "A label such as C1 counts that element's sites, in the structure's order.", "The formation energy is relative to graphite, H₂ molecules and O₂ molecules.", "Our list of phases has no other structure of this formula, so none was compared."], "caution": "Some of these results are doubtful; see the notes after them.", "values": {"formation_energy_eV_per_atom": -0.064, "energy_above_hull_meV_per_atom": 159, "cohesive_energy_eV_per_atom": 5.1, "band_gap_eV": 1.85, "gap_is_direct": false, "least_direct_gap_eV": 1.94, "density_g_per_cm3": 1.32, "volume_Å3_per_atom": 8.74, "magnetic_order": "none", "covalent_groups_of_non_metals_per_formula_unit": {"C36H34O2": 1}, "dimensions_of_bonding": 0, "is_polar": false, "nearest_neighbours_Å": {"C–H": 1.08, "C–C": 1.34, "C–O": 1.36}, "neighbours": {"C1, C4, C6, C7, C8, C10, C13, C14, C16 and C17": "1 H at 1.08 to 1.09 Å and 2 C at 1.34 to 1.47 Å (C–C–C 119 to 125°)", "C2, C3, C9 and C11": "3 C at 1.40 to 1.47 Å", "C5": "1 O at 1.36 Å and 2 C at 1.39 and 1.40 Å", "C12": "2 H at 1.10 Å (108° apart), 1 O at 1.43 Å and 1 C at 1.51 Å (O–C–C 107°)", "C15": "3 H at 1.09 Å and 1 C at 1.52 Å", "C18": "2 H at 1.09 and 1.10 Å (107° apart) and 2 C at 1.51 and 1.52 Å (C–C–C 111°)", "H1, H2, H3, H4, H5, H6, H7, H8, H9, H10, H11, H12, H13, H14, H15, H16 and H17": "1 C at 1.08 to 1.10 Å", "O": "2 C at 1.36 and 1.43 Å (118° apart)"}, "lowest_mixture_of_other_formulas": [{"formula": "CH4", "space_group": "I-43m", "share_of_atoms": 0.521, "formation_energy_eV_per_atom": -0.258, "structure_is_from": "the Materials Project"}, {"formula": "C", "share_of_atoms": 0.396}, {"formula": "H2O", "space_group": "R-3", "share_of_atoms": 0.083, "formation_energy_eV_per_atom": -1.067, "structure_is_from": "the Materials Project"}], "energy_above_that_mixture_meV_per_atom": 159}, "structure": {"cell": {"a": 4.963, "b": 8.975, "c": 15.194, "alpha": 72.95, "beta": 82.32, "gamma": 77.32}, "sites": [["C", "2i", -0.0474, 0.1327, 0.2028], ["C", "2i", 0.0285, 0.6555, 0.9447], ["C", "2i", 0.0735, 0.0264, 0.7404], ["C", "2i", 0.0539, 0.8165, 0.8893], ["C", "2i", 0.052, 0.7586, 0.3957], ["C", "2i", 0.0976, 0.3347, 0.6305], ["C", "2i", 0.0611, 0.9125, 0.3419], ["C", "2i", 0.2262, 0.1191, 0.7656], ["C", "2i", 0.1878, 0.3651, 0.9852], ["C", "2i", 0.2374, 0.272, 0.7103], ["C", "2i", 0.2187, 0.5216, 0.9297], ["C", "2i", 0.3302, 0.7803, 0.5069], ["C", "2i", 0.3869, 0.2329, 0.9699], ["C", "2i", 0.3609, 0.5942, 0.1479], ["C", "2i", 0.3615, 0.2421, 0.3708], ["C", "2i", 0.3958, 0.7481, 0.0953], ["C", "2i", 0.4524, 0.536, 0.8646], ["C", "2i", 0.4657, 0.6724, 0.5922], ["H", "2i", -0.0101, 0.2137, 0.239], ["H", "2i", 0.1076, 0.4528, 0.5863], ["H", "2i", 0.0717, 0.9001, 0.9267], ["H", "2i", 0.1791, 0.9851, 0.3607], ["H", "2i", 0.1873, 0.8836, 0.5221], ["H", "2i", 0.1824, 0.5807, 0.1971], ["H", "2i", 0.2144, 0.1903, 0.4251], ["H", "2i", 0.3409, 0.0706, 0.8268], ["H", "2i", 0.2457, 0.8501, 0.1063], ["H", "2i", 0.3595, 0.3424, 0.7296], ["H", "2i", 0.3062, 0.6299, 0.645], ["H", "2i", 0.2427, 0.3244, 0.3148], ["H", "2i", 0.3665, 0.1152, 0.0127], ["H", "2i", 0.4869, 0.8238, 0.4531], ["H", "2i", 0.4052, 0.4318, 0.4256], ["H", "2i", 0.4841, 0.6538, 0.826], ["H", "2i", 0.4915, 0.1469, 0.3444], ["O", "2i", 0.1814, 0.6893, 0.475]], "relaxed_in": "r²SCAN+rVV10", "before_relaxation": {"source": "a measured one from the Crystallography Open Database", "space_group": "P-1", "cell": {"a": 5.427, "b": 8.938, "c": 14.968, "alpha": 74.64, "beta": 81.57, "gamma": 77}, "sites": [["C", "2i", 0.0053, 0.1215, 0.1949], ["C", "2i", 0.0282, 0.6524, 0.9436], ["C", "2i", 0.0301, 0.0341, 0.7461], ["C", "2i", 0.0631, 0.8106, 0.8864], ["C", "2i", 0.0675, 0.759, 0.3922], ["C", "2i", 0.0793, 0.3302, 0.6318], ["C", "2i", 0.0913, 0.9061, 0.3354], ["C", "2i", 0.181, 0.1233, 0.7683], ["C", "2i", 0.1825, 0.3635, 0.9901], ["C", "2i", 0.2029, 0.2699, 0.7116], ["C", "2i", 0.2125, 0.517, 0.9338], ["C", "2i", 0.3243, 0.7811, 0.5044], ["C", "2i", 0.3741, 0.2306, 0.9768], ["C", "2i", 0.391, 0.602, 0.1395], ["C", "2i", 0.3942, 0.2363, 0.3742], ["C", "2i", 0.4214, 0.7528, 0.0856], ["C", "2i", 0.4332, 0.5271, 0.8698], ["C", "2i", 0.4407, 0.6781, 0.5908], ["H", "2i", 0.0891, 0.178, 0.2204], ["H", "2i", 0.0943, 0.4296, 0.5944], ["H", "2i", 0.1445, 0.8669, 0.913], ["H", "2i", 0.1896, 0.9657, 0.3519], ["H", "2i", 0.2135, 0.8754, 0.518], ["H", "2i", 0.2486, 0.5915, 0.1818], ["H", "2i", 0.2614, 0.2087, 0.4216], ["H", "2i", 0.2675, 0.0841, 0.8215], ["H", "2i", 0.2999, 0.8415, 0.0929], ["H", "2i", 0.3028, 0.3291, 0.7276], ["H", "2i", 0.3071, 0.6498, 0.6389], ["H", "2i", 0.3207, 0.3043, 0.3195], ["H", "2i", 0.3574, 0.13, 0.012], ["H", "2i", 0.4562, 0.8132, 0.4565], ["H", "2i", 0.4568, 0.4186, 0.4227], ["H", "2i", 0.4566, 0.6257, 0.8334], ["H", "2i", 0.4965, 0.1419, 0.3593], ["O", "2i", 0.1821, 0.691, 0.473]]}}, "measured": ["Measured at 291 K: a = 5.427 Å, b = 8.938 Å, c = 14.968 Å, α = 74.64°, β = 81.57° and γ = 77.00° (Chem.Commun., 2013; COD 7109420). The relaxed volume is 7.3% smaller. In the measured cell, the relaxed fractional coordinates put every atom but H within 0.30 Å of its measured place, and every H within 0.63 Å. A measured place of H is often rough, above all where it was found with X-rays, which hardly see H and put it too near the atom that it is bonded to."], "notes_on_the_results": {"notes": ["DFT reaches this structure both by itself and after a learned potential has taken the relaxation's first steps. No distortion of lower symmetry was looked for, except any that an order of spins or orbitals brings, so the crystal may be unstable against one.", "Its volume ends 7% smaller and its cell's a ends 9% shorter than in the measured structure from which it began. The calculation leaves out thermal and zero-point expansion.", "The strongest bonds, judged by their lengths, form separate C₃₆H₃₄O₂ groups, and the shortest contact between those is H–H at 2.21 Å. Between atoms other than H it is C–O at 3.40 Å.", "No moments survive from a start with parallel spins.", "The band gap is indirect, from the zone-boundary point k = (0.5, 0.5, 0.5) to the zone-boundary point k = (0, 0.5, 0). The least direct gap lies at the zone-boundary point k = (0.5, 0.5, 0). Here k is in the reciprocal axes of the conventional cell.", "In our tests on crystals of molecules, so narrow a gap in r²SCAN+rVV10 was typically 25 to 40% narrower than HSE06's, which may itself be too narrow."]}, "run_times": {"relaxation_and_ground_state": ["The learned potential PET-MAD, first guess at the structure, which DFT may not use (72 atoms): 37 s on 4 vCPUs (Intel Xeon).", "r²SCAN+rVV10 single point, 2 runs (72 atoms, 18 k-points, spin-polarised): 9 to 10 s each on 16 vCPUs (AMD EPYC).", "r²SCAN+rVV10 relaxation, 5 runs (72 atoms): from 19 s (12 k-points, 2 steps) to 67 s (18 k-points, 15 steps) on 16 vCPUs (Intel Xeon), summing to 3.1 min.", "r²SCAN+rVV10 single point with band energies, 2 runs (72 atoms, 24 k-points): 16 s (bands at 76 k-points) and 38 s (bands at 51 k-points) on 16 vCPUs.", "Together these used 72 vCPU-minutes."]}}